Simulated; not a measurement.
{"formula": "GdMgAu", "space_group": "P-62m", "property": "Bader charges", "method": {"name": "r²SCAN, with Bader's analysis of the density", "program": "our DFT code", "known_error": "In our tests on over 100 crystals, our DFT code's and VASP's mean charges of an element differed by 0.01 e in the median, and by about 0.3 e at most, in perchlorates, where our DFT code's match a calculation with all the electrons."}, "notes": ["Sites are numbered by element in the order of the structure's list, and are given only where an element's atoms differ by 0.05 e or more.", "A Bader charge is not an oxidation state: in a salt it's usually smaller, and in an alloy it also counts how the atoms share the space.", "Our own script averages the atoms' charges, and gives any maximum of the density on a bond between two like atoms of a non-metal or metalloid to those atoms.", "Electrons between the atoms, as in an electride, count as an atom's unless the density has a maximum there.", "The values leave out spin–orbit coupling.", "The remaining notes are on the crystal's structure and ground state.", "r²SCAN can choose the wrong magnetic order in a metal."], "caution": "The crystal's structure or ground state is in some doubt; see the notes after the results.", "structure": {"cell": {"a": 7.561, "c": 4.193}, "sites": [["Gd", "3f", 0.413, 0, 0], ["Mg", "3g", 0.7575, 0, 0.5], ["Au", "1a", 0, 0, 0], ["Au", "2d", "1/3", "2/3", 0.5]], "relaxed_in": "r²SCAN", "starting_structure": "a measured one from the Crystallography Open Database"}, "values": {"mean_charges_e": {"Gd": 1.46, "Mg": 1.38, "Au": -2.84}, "charges_of_unlike_sites_e": {"Au1": -3.31, "Au2": -2.61}, "mean_basin_volumes_Å3": {"Gd": 20.0, "Mg": 8.0, "Au": 41.2}}, "ground_state": {"method": "r²SCAN", "program": "our DFT code", "energy_above_hull_meV_per_atom": 0, "magnetic_order": "antiferromagnetic", "kind_of_order_is_decided_in_this_method": false}, "notes_on_the_results": {"notes": ["The remaining notes are on the crystal's structure and ground state.", "The magnetic order is undecided, since the lowest states are too close to rank with confidence.", "A non-collinear magnetic order, of which none was calculated, is likely to be lower.", "In its magnetic order, a distortion strains the crystal by up to 0.3% and shifts atoms by up to 0.02 Å, which is averaged out in the structure that is given."]}, "run_times": {"this_property": ["Our DFT code, r²SCAN single point with Bader charges (18 atoms, 288 k-points, spin-polarised): 4.0 min on 16 vCPUs (AMD EPYC)."]}}